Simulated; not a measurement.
{"step": "Ru(C2H5)Cp(CO)2* → Ru(cyclo[CCHCHCHCH])(C2H5)(CO)2* + H*", "covered_by": "C2H5*, 7 in the cell, or 4.1 a nm²", "abbreviations": {"Cp": "cyclopentadienyl, C5H5"}, "face": "Ru(10-15)", "about": "Part of a network of reactions for the thermal atomic layer deposition of Ru on itself. The slab was cut from the crystal at rev-vdW-DF2's lattice (a = 2.711, c = 4.276 Å), and is 7.2 Å thick, with its lowest 50% of atoms held. It has narrow (0001) terraces, between steps of both close-packed sorts. In rev-vdW-DF2's tests of this slab with Cl, CO and an adatom, a finer k-mesh than the energies' moved an energy of adsorption by up to 0.01 eV (0.6%), a wider cell (where the site was the same) by 0.01 eV (0.6%), and more held layers by 0.13 eV (7.0%), where the percentages are of those energies' mean size.", "method": "Plane-wave PAW DFT in our DFT code. rev-vdW-DF2 made the structures and vibrations, from starts that learned potentials proposed, and r²SCAN+rVV10, optB88-vdW and RPBE are single points on those structures. optB88-vdW is close kin to rev-vdW-DF2, so their agreement shows little. RPBE has no dispersion, so it binds large fragments too weakly, to the slab and to each other. A star marks what is adsorbed. Energies are electronic, with no zero-point energy unless they say so. PET-MAD ran with D3 dispersion. The slab is Ru100, with its lowest 50 atoms held, in a cell of 1.69 nm² by 25 Å, with a dipole correction. Its k-mesh is 2×2 shifted for structures and 2×2 shifted for energies, which are extrapolated from a Gaussian smearing of 0.2 eV. Each energy had a search for lower electronic states. rev-vdW-DF2's also tested for a magnet, and the other methods have spin only where it found one. In a bond or a structure the slab's atoms are marked (s) and the layer's (l), and z is from the slab's highest atom under the layer alone. Atoms count as bonded within 1.22 times the sum of their covalent radii plus 0.1 Å, and hollows of different stacking aren't told apart. Wavenumbers are with the slab held still, so by the reduced mass the stretch of a bond to one of its atoms is too low, by up to about half where that atom is much the lighter. The layer is held still too, so the stretch of a heavy atom's bond to one of its light atoms can be several times too low. The layer's copies are spectators, and whatever the equation names is added to them. Every structure has that same count, which stay whole on the slab but are arranged anew, and its energy is taken against the layer alone, as its own search arranged it, which needn't be the lowest way. What is added can squeeze the spectators into the rest of a small cell, which can cost more than on a wide face at this coverage. Only a metal atom that is added, bare or in a complex, may bond to spectators, and not if one of its ligands is their like. Any other bond to one counts as another species, and so as another step. Whether such a layer would form, or last at a process's temperature, isn't tested here. Each reactant and product is at its lowest found, in a cell of its own with the whole layer. But Ru(C2H5)Cp(CO)2* was sought by landing the free molecule, so a lower form may lie behind a barrier. A path may pass through such a form, and the values still count from the given one.", "the_layer_alone_in_rev-vdW-DF2": {"copies_by_their_bonds": {"C to 2 Ru; H to 1 Ru": 5, "C to 1 Ru": 2}}, "search": "The learned potential PET-MAD began 18 scans and 40 guesses with the bonds half made, tried tops in 80 further arrangements of the spectators, and refined the lowest. Another search began from a low pose of Ru(C2H5)Cp(CO)2* that DFT had relaxed, and DFT also tried pulling that apart. DFT tried only the lowest few paths, and a lower one may exist. Moves between sites, of the spectators too, are taken to be faster than the step.", "known_errors": ["Against 15 barriers of small molecules on Ru, Rh, Ir and NiAl, derived from measurements (three are those of functionals that match molecular beams, one of them RPBE), the mean absolute error was 0.41 eV (46% of the mean size) in rev-vdW-DF2, 0.50 (55%) in r²SCAN+rVV10, 0.35 (39%) in optB88-vdW and 0.16 (18%) in RPBE. On average rev-vdW-DF2 put the 7 from the gas 0.56 eV (77%) too low, the 5 splittings on the surface 0.29 eV (31%) too low and the 3 recombinations 0.28 eV (22%) too high. In rev-vdW-DF2, 29 differences between them of over 0.2 eV (0.87 on average) were 58% off, and 86% had the right sign. So rev-vdW-DF2 missed our pass mark (0.2 eV and 25%, with differences under 50% off and 85% right in sign). RPBE met it. Trends between faces are barely tested. No measured case had a halogen, a precursor or a large ligand, or was on Mo or a silicide.", "In all 26 whole reactions that were checked against tabulated enthalpies (of metal halides, carbonyls and RuO₄), all four methods put the way from the gaseous precursor to the film too far uphill, by a mean 1.6 to 1.9 eV a molecule (47% to 57% of the mean size). Their spread doesn't show this error, and how it's shared among the steps is unknown.", "That check is of clean faces. Among spectators only two values were checked, water's binding among O on Ru and CO's barrier to burning among O on Rh (with 0.44 of a layer, against the measured 0.5), and the mean absolute error was 0.18 eV (20% of the mean size) in rev-vdW-DF2, 0.33 (37%) in r²SCAN+rVV10, 0.18 (21%) in optB88-vdW and 0.27 (30%) in RPBE. These are too few for a pass.", "A lower arrangement may exist. A fragment that is no step's reactant has seldom had such a start.", "Of 161 random states and tops on covered faces, a search twice as long from another seed found one lower by over 0.1 eV for 29 (18%), by 1.12 eV at most, and only a higher one for 25. It found one for 1 of the 2 that had none.", "In 14 random cases with no spin in the narrower cells, VASP's r²SCAN+rVV10 gave the saddles' heights over their two ends within 0.008 eV of this program's on average (1.0% of their mean size), and 0.04 eV at worst."], "outcome": "The top is a saddle that was converged on DFT's forces, with a negative curvature along its mode. DFT relaxations from its two sides gave the structures before and after it. Those could stop at 0.05 eV/Å, so either may be a shelf and no true minimum.", "top_above_the_reactants_eV": {"covered": {"rev-vdW-DF2": 0.65, "r²SCAN+rVV10": 0.56, "optB88-vdW": 0.74, "RPBE": 1.54, "range": "0.98 eV, 112% of their mean size (0.18 eV without RPBE)"}}, "top_above_the_free_molecule_eV": {"covered": {"rev-vdW-DF2": -1.37, "r²SCAN+rVV10": -1.94, "optB88-vdW": -1.18, "RPBE": 2.59, "range": "4.53 eV, 256% of their mean size (0.76 eV without RPBE)", "signs": "differ, but only by RPBE's"}, "clean": {"rev-vdW-DF2": -3.14, "r²SCAN+rVV10": -3.68, "optB88-vdW": -2.9, "RPBE": -0.31}}, "rise_of_the_top_from_the_clean_face_eV": {"rev-vdW-DF2": 1.77, "r²SCAN+rVV10": 1.75, "optB88-vdW": 1.72, "RPBE": 2.9, "range": "1.18 eV, 58% of their mean size (0.05 eV without RPBE)", "signs": "agree"}, "rates": {"about": "By transition-state theory, at kT/h over the highest in free energy of the top and the two sides, with no tunnelling, diffusion or count of equivalent paths. Where two fragments meet, a constant is per site, and is to be multiplied by both coverages. The adsorbate's atoms vibrate harmonically on a rigid slab, with imaginary modes and those under 50 cm⁻¹ raised to that, which understates the entropy of what is loosely bound. They leave out the layer's own vibrations and the entropy of its arrangements. The products apart have no energy here, so no rise to them is counted.", "°C": [200, 300, 400], "forward": {"rev-vdW-DF2_zero_point_change_to_the_top_eV": -0.11, "rev-vdW-DF2_prefactor_over_the_top_at_300_°C_per_s": "3.4e+12", "log10_rate_constant_per_s": {"rev-vdW-DF2": [6.8, 7.8, 8.6], "r²SCAN+rVV10": [7.6, 8.5, 9.2], "optB88-vdW": [5.8, 7.0, 7.9], "RPBE": [-2.8, 0.0, 1.9], "range": [10.4, 8.5, 7.3], "range_without_RPBE": [1.8, 1.5, 1.3]}}, "from_the_gas": {"about": "Of an ideal gas that is trapped at every collision, and then either leaves or takes this step, on 15 sites a nm². It assumes a free way to where the path begins, which may be a ready hole in the layer, so the real chance may be orders of magnitude lower.", "collisions_per_site_and_s_at_10_Pa": [5100.0, 4600.0, 4300.0], "log10_chance_per_collision_if_the_way_in_is_free": {"rev-vdW-DF2": [0.0, 0.0, 0.0], "r²SCAN+rVV10": [0.0, 0.0, 0.0], "optB88-vdW": [0.0, 0.0, 0.0], "RPBE": [-33.5, -28.9, -25.7], "range": [33.5, 28.9, 25.7], "range_without_RPBE": [0.0, 0.0, 0.0]}}}, "in_rev-vdW-DF2": {"apart": {"Ru(C2H5)Cp(CO)2*": "Ru to 2 Ru; C to 1 Ru (×2); H to 1 Ru; C to 3 Ru; O to 1 Ru (×2)"}, "along_the_path": {"before": {"eV_against_the_top_on_the_structures_mesh": -0.27, "parting_C9–H10_Å": 1.12, "bonded": "Ru to 3 Ru; C to 1 Ru (×3); O to 1 Ru"}, "top": {"eV_against_the_top_on_the_structures_mesh": 0.0, "parting_C9–H10_Å": 1.49, "bonded": "Ru to 3 Ru; C to 1 Ru (×2); H to 2 Ru; C to 2 Ru; O to 1 Ru (×2)"}, "after": {"eV_against_the_top_on_the_structures_mesh": -0.37, "parting_C9–H10_Å": 2.9, "bonded": "Ru to 2 Ru; C to 1 Ru (×2); H to 2 Ru; C to 2 Ru; O to 1 Ru (×2)"}}, "at_the_top": {"bonds_to_the_slab_Å": {"Ru1–Ru(s)": [2.72, 2.9, 3.12], "C9–Ru(s)": [2.07], "H10–Ru(s)": [1.77, 1.99], "C19–Ru(s)": [1.99, 2.53], "O20–Ru(s)": [2.27], "C21–Ru(s)": [1.97], "O22–Ru(s)": [2.17]}, "own_bonds_Å": {"Ru1–C2": 2.19, "C2–C5": 1.52, "Ru1–C9": 2.28, "Ru1–C11": 2.28, "C9–C11": 1.45, "Ru1–C13": 2.24, "C11–C13": 1.43, "Ru1–C15": 2.27, "C13–C15": 1.44, "Ru1–C17": 2.32, "C9–C17": 1.44, "C15–C17": 1.42, "Ru1–C19": 1.99, "C19–O20": 1.24, "Ru1–C21": 2.06, "C21–O22": 1.23}, "bader_charge_e": -1.06, "bader_charges_e": {"Ru1": 0.72, "C2": -0.11, "C5": 0.02, "C9": -0.25, "C11": -0.09, "C13": -0.1, "C15": -0.09, "C17": -0.09, "C19": 0.51, "O20": -1.12, "C21": 0.55, "O22": -1.14}, "work_function_eV": {"the_layer_alone": 4.06, "with_it": 3.79}, "wavenumbers_cm-1": "768i 65 75 91 99 131 150 162 173 180 199 236 250 270 284 293 322 345 370 387 414 428 458 470 517 562 600 603 606 686 794 806 814 825 855 887 934 952 982 1016 1017 1038 1099 1156 1164 1225 1270 1318 1325 1369 1383 1399 1409 1423 1434 1468 1474 2844 2897 2939 2987 3016 3125 3129 3137 3145", "to_the_nearest_spectators_Å": ["H10–H(l) 2.11", "H10–H(l) 2.12", "O22–H(l) 2.33"], "structure_Å": "Ru1 0.00 0.00 1.87; C2 0.55 1.74 3.08; H3 -0.22 1.77 3.88; H4 1.51 1.45 3.53; C5 0.67 3.11 2.45; H6 1.41 3.12 1.62; H7 -0.28 3.48 2.04; H8 1.02 3.85 3.19; C9 -0.18 -2.27 1.81; H10 -0.07 -3.51 0.99; C11 -1.28 -1.75 2.60; H12 -2.33 -1.83 2.34; C13 -0.74 -1.04 3.71; H14 -1.31 -0.52 4.48; C15 0.69 -1.19 3.68; H16 1.39 -0.77 4.40; C17 1.03 -1.97 2.55; H18 2.03 -2.23 2.21; C19 -1.54 1.18 1.43; O20 -2.28 2.06 1.88; C21 1.70 0.58 0.86; O22 2.76 1.02 1.32; Ru(s) 0.95 0.01 -0.87; Ru(s) -1.68 0.16 -0.27; Ru(s) -0.32 -2.27 -0.25; Ru(s) 0.95 -4.69 -0.25; Ru(s) -2.88 2.52 -0.26; Ru(s) 4.20 1.81 -0.09; H(l) 0.33 -5.56 1.33; H(l) -1.76 -4.57 1.71; H(l) 3.78 -0.66 2.57"}}, "notes": ["Ru(C2H5)Cp(CO)2* is bound differently on the clean face (Ru to 4 Ru; C to 1 Ru (×4); O to 1 Ru (×2); C to 3 Ru), so the two faces' values are of unlike states.", "In RPBE the reactant lies above the free molecule at this structure, so barriers and rates from that state mean little there."], "doubts": ["The barrier to getting through the layer from the gas has no estimate here, and may be what limits this step."], "run_times": ["a search for a fragment's layers with the learned potential PET-MAD (219 atoms): 9,233 s on 16 vCPUs (Intel Xeon).", "anneals by molecular dynamics, and relaxations with a learned potential, and not DFT (149 atoms): 140 s on one shared H100.", "relaxations with a learned potential, and not DFT (149 atoms): 4 s on one shared H100.", "rev-vdW-DF2 relaxation of a slab in our DFT code, 4 runs (149 atoms): 444 to 847 s each on 16 vCPUs (AMD EPYC, Intel Xeon).", "rev-vdW-DF2 single point on a slab in our DFT code, with a search for lower electronic states, 3 runs (149 to 171 atoms): 68 to 1,285 s each on 16 vCPUs (AMD EPYC, Intel Xeon).", "a search for a fragment's poses with the learned potential PET-MAD (122 atoms): 2,779 s on 16 vCPUs (AMD EPYC).", "a search for a step's saddles with the learned potential PET-MAD, 3 runs (122 to 171 atoms): 801 to 2,262 s each on 16 vCPUs (AMD EPYC).", "a search for a fragment's poses among spectators with the learned potential PET-MAD (171 atoms): 3,021 s on 16 vCPUs (AMD EPYC).", "rev-vdW-DF2 search for a saddle and its ends in our DFT code, with the learned potential PET-MAD choosing the steps, 3 runs (171 atoms): 2,144 to 8,634 s each on 16 vCPUs (AMD EPYC).", "r²SCAN+rVV10 single point on a slab in our DFT code, with a search for lower electronic states, 2 runs (149 to 171 atoms): 354 to 407 s each on 16 vCPUs (AMD EPYC).", "optB88-vdW single point on a slab in our DFT code, with a search for lower electronic states, 2 runs (149 to 171 atoms): 111 to 304 s each on 16 vCPUs (AMD EPYC, Intel Xeon).", "RPBE single point on a slab in our DFT code, with a search for lower electronic states, 2 runs (149 to 171 atoms): 76 s each on 16 vCPUs (AMD EPYC).", "rev-vdW-DF2 force constants of an adsorbate by finite differences in our DFT code, 4 runs (171 atoms): 1,102 to 3,048 s each on 16 vCPUs (AMD EPYC, Intel Xeon)."]}